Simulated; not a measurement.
{"series": "GaN with 4 X on cation sites and 4 Hf on cation sites, in a cell of 48 formula units, as a film at 0% strain", "what_changes": "the element X", "about": "These values are gathered from the members' own records, and the series may have further members that aren't given here. A pair of members is compared in the methods that have both. The methods disagree on it if two put it in opposite orders, each by more than any stated margin, and it's otherwise too close to tell if one is within that margin. Signs are counted likewise. A percentage is null where the mean size is within the margin. Agreement between methods doesn't show that they're right.", "quantities": [{"quantity": "the wurtzite phase's gap, in eV", "methods_and_checks": ["DFT, from structures that the learned potential PET-MAD proposed. Each semilocal functional has its own relaxations, and any other method is a single point on those of r²SCAN+rVV10. A film is a bulk cell, strained from its own composition's stress-free wurtzite phase. The gap counts a defect's level. The nearest checks against measurements follow. The HSE06 gap, against AlScN, AlBN, AlYN and ZnMgO films: 12% off on 13 values (mark 10%); the changes are 39% off; 7 of 8 go the right way. This missed our marks."], "members": [{"member": "Mg", "r²SCAN+rVV10": 2.27, "r²SCAN": 2.27, "PBEsol": 1.8, "LDA": 2.01, "HSE06": 3.11}, {"member": "Ca", "r²SCAN+rVV10": 2.06, "r²SCAN": 2.06, "PBEsol": 1.61, "LDA": 1.81, "HSE06": 2.94}, {"member": "Zn", "r²SCAN+rVV10": 2.03, "r²SCAN": 2.03, "PBEsol": 1.58, "LDA": 1.79, "HSE06": 2.91}], "agreement": {"margin": 0.03, "all methods": {"on_each_member's_sign": {"agree": 3, "disagree": 0}, "on_each_pair's_order": {"agree": 2, "disagree": 0, "too_close_to_tell": 1}}, "r²SCAN against r²SCAN+rVV10": {"on_each_member's_sign": {"agree": 3, "disagree": 0}, "on_each_pair's_order": {"agree": 2, "disagree": 0, "too_close_to_tell": 1}, "mean_difference": 0.0, "mean_absolute_difference_as_percent_of_the_mean_size": 0.0, "mean_absolute_difference_in_changes_between_members_as_percent_of_their_mean_size": 0.0}, "PBEsol against r²SCAN+rVV10": {"on_each_member's_sign": {"agree": 3, "disagree": 0}, "on_each_pair's_order": {"agree": 2, "disagree": 0, "too_close_to_tell": 1}, "mean_difference": -0.457, "mean_absolute_difference_as_percent_of_the_mean_size": 21.5, "mean_absolute_difference_in_changes_between_members_as_percent_of_their_mean_size": 8.3}, "LDA against r²SCAN+rVV10": {"on_each_member's_sign": {"agree": 3, "disagree": 0}, "on_each_pair's_order": {"agree": 2, "disagree": 0, "too_close_to_tell": 1}, "mean_difference": -0.25, "mean_absolute_difference_as_percent_of_the_mean_size": 11.8, "mean_absolute_difference_in_changes_between_members_as_percent_of_their_mean_size": 8.3}, "HSE06 against r²SCAN+rVV10": {"on_each_member's_sign": {"agree": 3, "disagree": 0}, "on_each_pair's_order": {"agree": 2, "disagree": 0, "too_close_to_tell": 1}, "mean_difference": 0.867, "mean_absolute_difference_as_percent_of_the_mean_size": 40.9, "mean_absolute_difference_in_changes_between_members_as_percent_of_their_mean_size": 16.7}}}, {"quantity": "the barrier to uniform reversal by the layered hexagonal structure, in meV per formula unit", "methods_and_checks": ["DFT, from structures that the learned potential PET-MAD proposed. Each semilocal functional has its own relaxations, and any other method is a single point on those of r²SCAN+rVV10. A film is a bulk cell, strained from its own composition's stress-free wurtzite phase. A barrier is its top over the starting state, so it leaves out the larger climb from any lower structure on the way. Barriers have no measured values. The nearest checks against measurements follow, for r²SCAN+rVV10. The steepest slope of a uniform reversal's energy against its polarisation, in stress-free cells, against alloy films' coercive fields: 4.0 times as large on 9 values (mark 50%). This missed our marks. In clamped AlScN it's 6 times. Films switch by nuclei and moving walls. That slope's relative changes, against those of coercive fields: the changes are 39% off; 12 of 14 go the right way. This met our marks."], "members": [{"member": "Mg", "r²SCAN+rVV10": 439.3, "r²SCAN": 436.0, "PBEsol": 417.7, "LDA": 437.2, "HSE06": 443.1}, {"member": "Ca", "r²SCAN+rVV10": 440.2, "r²SCAN": 437.3, "PBEsol": 415.2, "LDA": 433.1, "HSE06": 446.7}, {"member": "Zn", "r²SCAN+rVV10": 451.3, "r²SCAN": 446.8, "PBEsol": 428.4, "LDA": 450.5, "HSE06": 455.1}], "agreement": {"margin": 2.0, "all methods": {"on_each_member's_sign": {"agree": 3, "disagree": 0}, "on_each_pair's_order": {"agree": 2, "disagree": 1}}, "r²SCAN against r²SCAN+rVV10": {"on_each_member's_sign": {"agree": 3, "disagree": 0}, "on_each_pair's_order": {"agree": 2, "disagree": 0, "too_close_to_tell": 1}, "mean_difference": -3.57, "mean_absolute_difference_as_percent_of_the_mean_size": 0.8, "mean_absolute_difference_in_changes_between_members_as_percent_of_their_mean_size": 13.3}, "PBEsol against r²SCAN+rVV10": {"on_each_member's_sign": {"agree": 3, "disagree": 0}, "on_each_pair's_order": {"agree": 2, "disagree": 0, "too_close_to_tell": 1}, "mean_difference": -23.2, "mean_absolute_difference_as_percent_of_the_mean_size": 5.2, "mean_absolute_difference_in_changes_between_members_as_percent_of_their_mean_size": 28.3}, "LDA against r²SCAN+rVV10": {"on_each_member's_sign": {"agree": 3, "disagree": 0}, "on_each_pair's_order": {"agree": 2, "disagree": 0, "too_close_to_tell": 1}, "mean_difference": -3.33, "mean_absolute_difference_as_percent_of_the_mean_size": 0.8, "mean_absolute_difference_in_changes_between_members_as_percent_of_their_mean_size": 52.5}, "HSE06 against r²SCAN+rVV10": {"on_each_member's_sign": {"agree": 3, "disagree": 0}, "on_each_pair's_order": {"agree": 2, "disagree": 0, "too_close_to_tell": 1}, "mean_difference": 4.7, "mean_absolute_difference_as_percent_of_the_mean_size": 1.1, "mean_absolute_difference_in_changes_between_members_as_percent_of_their_mean_size": 22.5}}}, {"quantity": "the barrier on the lowest free path found, in meV per formula unit", "methods_and_checks": ["DFT, from structures that the learned potential PET-MAD proposed. Each semilocal functional has its own relaxations, and any other method is a single point on those of r²SCAN+rVV10. A film is a bulk cell, strained from its own composition's stress-free wurtzite phase. A barrier is its top over the starting state, so it leaves out the larger climb from any lower structure on the way. On a free path the rows of atoms needn't reverse in step, so its barrier depends on the cell's size. The main method is r²SCAN+rVV10. The other methods have only the saddle that is highest in the main one. Barriers have no measured values. The nearest checks against measurements follow, for r²SCAN+rVV10. The steepest slope of a uniform reversal's energy against its polarisation, in stress-free cells, against alloy films' coercive fields: 4.0 times as large on 9 values (mark 50%). This missed our marks. In clamped AlScN it's 6 times. Films switch by nuclei and moving walls. That slope's relative changes, against those of coercive fields: the changes are 39% off; 12 of 14 go the right way. This met our marks."], "members": [{"member": "Mg", "r²SCAN+rVV10": 103.7, "r²SCAN": 97.8, "PBEsol": 97.0, "LDA": 103.7, "HSE06": 95.3}, {"member": "Ca", "r²SCAN+rVV10": 94.8, "r²SCAN": 89.6, "PBEsol": 87.7, "LDA": 93.8, "HSE06": 87.4}, {"member": "Zn", "r²SCAN+rVV10": 103.8, "r²SCAN": 97.9, "PBEsol": 97.1, "LDA": 104.1, "HSE06": 95.6}], "agreement": {"margin": 2.0, "all methods": {"on_each_member's_sign": {"agree": 3, "disagree": 0}, "on_each_pair's_order": {"agree": 2, "disagree": 0, "too_close_to_tell": 1}}, "r²SCAN against r²SCAN+rVV10": {"on_each_member's_sign": {"agree": 3, "disagree": 0}, "on_each_pair's_order": {"agree": 2, "disagree": 0, "too_close_to_tell": 1}, "mean_difference": -5.67, "mean_absolute_difference_as_percent_of_the_mean_size": 5.6, "mean_absolute_difference_in_changes_between_members_as_percent_of_their_mean_size": 7.8}, "PBEsol against r²SCAN+rVV10": {"on_each_member's_sign": {"agree": 3, "disagree": 0}, "on_each_pair's_order": {"agree": 2, "disagree": 0, "too_close_to_tell": 1}, "mean_difference": -6.83, "mean_absolute_difference_as_percent_of_the_mean_size": 6.8, "mean_absolute_difference_in_changes_between_members_as_percent_of_their_mean_size": 4.4}, "LDA against r²SCAN+rVV10": {"on_each_member's_sign": {"agree": 3, "disagree": 0}, "on_each_pair's_order": {"agree": 2, "disagree": 0, "too_close_to_tell": 1}, "mean_difference": -0.233, "mean_absolute_difference_as_percent_of_the_mean_size": 0.4, "mean_absolute_difference_in_changes_between_members_as_percent_of_their_mean_size": 14.4}, "HSE06 against r²SCAN+rVV10": {"on_each_member's_sign": {"agree": 3, "disagree": 0}, "on_each_pair's_order": {"agree": 2, "disagree": 0, "too_close_to_tell": 1}, "mean_difference": -8.0, "mean_absolute_difference_as_percent_of_the_mean_size": 7.9, "mean_absolute_difference_in_changes_between_members_as_percent_of_their_mean_size": 11.1}}}, {"quantity": "the polarisation that reverses by the layered hexagonal structure, in μC/cm²", "methods_and_checks": ["DFT, from structures that the learned potential PET-MAD proposed. Each semilocal functional has its own relaxations, and any other method is a single point on those of r²SCAN+rVV10. A film is a bulk cell, strained from its own composition's stress-free wurtzite phase. The nearest checks against measurements follow, for r²SCAN+rVV10. The polarisation, against the remanent one of AlScN, AlBN, AlYN, AlGdN, GaScN and ZnMgO films: 7% off on 15 values (mark 10%); the changes are 37% off; 6 of 6 go the right way. This met our marks."], "members": [{"member": "Mg", "r²SCAN+rVV10": 126.7, "r²SCAN": 126.2, "PBEsol": 126.4, "LDA": 128.9}, {"member": "Ca", "r²SCAN+rVV10": 123.6, "r²SCAN": 123.2, "PBEsol": 123.4, "LDA": 125.8}, {"member": "Zn", "r²SCAN+rVV10": 127.6, "r²SCAN": 127.1, "PBEsol": 127.4, "LDA": 130.0}], "agreement": {"margin": 0.3, "all methods": {"on_each_member's_sign": {"agree": 3, "disagree": 0}, "on_each_pair's_order": {"agree": 3, "disagree": 0}}, "r²SCAN against r²SCAN+rVV10": {"on_each_member's_sign": {"agree": 3, "disagree": 0}, "on_each_pair's_order": {"agree": 3, "disagree": 0}, "mean_difference": -0.467, "mean_absolute_difference_as_percent_of_the_mean_size": 0.4, "mean_absolute_difference_in_changes_between_members_as_percent_of_their_mean_size": 2.5}, "PBEsol against r²SCAN+rVV10": {"on_each_member's_sign": {"agree": 3, "disagree": 0}, "on_each_pair's_order": {"agree": 3, "disagree": 0}, "mean_difference": -0.233, "mean_absolute_difference_as_percent_of_the_mean_size": 0.2, "mean_absolute_difference_in_changes_between_members_as_percent_of_their_mean_size": 2.5}, "LDA against r²SCAN+rVV10": {"on_each_member's_sign": {"agree": 3, "disagree": 0}, "on_each_pair's_order": {"agree": 3, "disagree": 0}, "mean_difference": 2.27, "mean_absolute_difference_as_percent_of_the_mean_size": 1.8, "mean_absolute_difference_in_changes_between_members_as_percent_of_their_mean_size": 5.0}}}]}